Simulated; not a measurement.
{"series": "Wet etching by water, with 3 further water molecules: Si–OSiH₃, with OSiH₃ or H on the centre", "what_changes": "the number of H groups on the centre", "about": "These values are gathered from the members' own records, and the series may have further members that aren't given here. A pair of members is compared in the methods that have both. The methods disagree on it if two put it in opposite orders, each by more than any stated margin, and it's otherwise too close to tell if one is within that margin. Signs are counted likewise. A percentage is null where the mean size is within the margin. Agreement between methods doesn't show that they're right.", "quantities": [{"quantity": "the free-energy barrier at 25 °C, in kJ/mol, as the largest rise from the separate reactants, their complex or an intermediate", "methods_and_checks": ["Each cluster is a free molecule, whose name gives the bond that breaks after a dash, or as atoms 1 and 2 of its SMILES, and one step's rate isn't a film's etch rate. The functionals' values are def2-TZVPD single points by PySCF 2.15.1, in SMD water unless another continuum is named, on B3LYP-D4's structures, which a learned potential proposed, and with B3LYP-D4's vibrations. Any CCSD(T) is Psi4 1.11's DLPNO, with MP2's correction to the basis limit and ωB97M-V's solvation. The separate reactants are the cluster alone, and the etchant with its waters, each at 1 mol/L but for water, which is pure. Every method's barrier is along the path whose top is the lowest found by ωB97M-V, though it may start from a minimum beside that path, and every method's highest free energy is on that same path, which needn't be the lowest by the other methods. These calculations missed their check against measurements. ωB97M-V's barriers are 13 kJ/mol (17%) off on average for molecules in water, and order 49 of 53 clearly different pairs rightly, but its differences are about as far off as the measured ones are large. Against films' etch rates it's 27 kJ/mol (30%) off for Si, Ge and their compounds, and 44 (54%) too low for metals' oxides. It orders only 24 of 35 clear pairs of films rightly, and wrongly makes nitride faster than silica in dilute HF, and Ge slower than Si in H₂O₂."], "members": [{"member": "Si(OSiH₃)₃–OSiH₃", "note": "Associative.", "ωB97M-V": 89.0, "PBE0-D3(BJ)": 87.2, "r²SCAN-D4": 79.2, "LC-ωPBE-D3(BJ)": 86.8, "ωB97M-V in C-PCM": 97.5}, {"member": "SiH(OSiH₃)₂–OSiH₃", "note": "Associative.", "ωB97M-V": 86.0, "PBE0-D3(BJ)": 80.3, "r²SCAN-D4": 72.0, "LC-ωPBE-D3(BJ)": 85.5, "ωB97M-V in C-PCM": 93.9}, {"member": "SiH₂(OSiH₃)–OSiH₃", "note": "Associative. Its record lists a doubt.", "ωB97M-V": 76.1, "PBE0-D3(BJ)": 69.0, "r²SCAN-D4": 62.3, "LC-ωPBE-D3(BJ)": 73.3, "CCSD(T)": 86.8, "ωB97M-V in C-PCM": 83.5}, {"member": "SiH₃–OSiH₃", "note": "Associative.", "ωB97M-V": 88.2, "PBE0-D3(BJ)": 79.4, "r²SCAN-D4": 73.2, "LC-ωPBE-D3(BJ)": 84.4, "CCSD(T)": 101.7, "ωB97M-V in C-PCM": 96.4}], "agreement": {"margin": 4.0, "all methods": {"on_each_member's_sign": {"agree": 4, "disagree": 0}, "on_each_pair's_order": {"agree": 3, "disagree": 0, "too_close_to_tell": 3}}, "PBE0-D3(BJ) against ωB97M-V": {"on_each_member's_sign": {"agree": 4, "disagree": 0}, "on_each_pair's_order": {"agree": 3, "disagree": 0, "too_close_to_tell": 3}, "mean_difference": -5.85, "mean_absolute_difference_as_percent_of_the_mean_size": 6.9, "mean_absolute_difference_in_changes_between_members_as_percent_of_their_mean_size": 54.8}, "r²SCAN-D4 against ωB97M-V": {"on_each_member's_sign": {"agree": 4, "disagree": 0}, "on_each_pair's_order": {"agree": 3, "disagree": 0, "too_close_to_tell": 3}, "mean_difference": -13.1, "mean_absolute_difference_as_percent_of_the_mean_size": 15.5, "mean_absolute_difference_in_changes_between_members_as_percent_of_their_mean_size": 38.6}, "LC-ωPBE-D3(BJ) against ωB97M-V": {"on_each_member's_sign": {"agree": 4, "disagree": 0}, "on_each_pair's_order": {"agree": 3, "disagree": 0, "too_close_to_tell": 3}, "mean_difference": -2.32, "mean_absolute_difference_as_percent_of_the_mean_size": 2.7, "mean_absolute_difference_in_changes_between_members_as_percent_of_their_mean_size": 25.7}, "ωB97M-V in C-PCM against ωB97M-V": {"on_each_member's_sign": {"agree": 4, "disagree": 0}, "on_each_pair's_order": {"agree": 3, "disagree": 0, "too_close_to_tell": 3}, "mean_difference": 8.0, "mean_absolute_difference_as_percent_of_the_mean_size": 9.4, "mean_absolute_difference_in_changes_between_members_as_percent_of_their_mean_size": 8.8}, "CCSD(T) against ωB97M-V": {"on_each_member's_sign": {"agree": 2, "disagree": 0}, "on_each_pair's_order": {"agree": 1, "disagree": 0}, "mean_difference": 12.1, "mean_absolute_difference_as_percent_of_the_mean_size": 14.7, "mean_absolute_difference_in_changes_between_members_as_percent_of_their_mean_size": 23.1}}}, {"quantity": "the path's highest free energy above the separate reactants at 25 °C, in kJ/mol", "methods_and_checks": ["Each cluster is a free molecule, whose name gives the bond that breaks after a dash, or as atoms 1 and 2 of its SMILES, and one step's rate isn't a film's etch rate. The functionals' values are def2-TZVPD single points by PySCF 2.15.1, in SMD water unless another continuum is named, on B3LYP-D4's structures, which a learned potential proposed, and with B3LYP-D4's vibrations. Any CCSD(T) is Psi4 1.11's DLPNO, with MP2's correction to the basis limit and ωB97M-V's solvation. The separate reactants are the cluster alone, and the etchant with its waters, each at 1 mol/L but for water, which is pure. Every method's barrier is along the path whose top is the lowest found by ωB97M-V, though it may start from a minimum beside that path, and every method's highest free energy is on that same path, which needn't be the lowest by the other methods. These calculations missed their check against measurements. ωB97M-V's barriers are 13 kJ/mol (17%) off on average for molecules in water, and order 49 of 53 clearly different pairs rightly, but its differences are about as far off as the measured ones are large. Against films' etch rates it's 27 kJ/mol (30%) off for Si, Ge and their compounds, and 44 (54%) too low for metals' oxides. It orders only 24 of 35 clear pairs of films rightly, and wrongly makes nitride faster than silica in dilute HF, and Ge slower than Si in H₂O₂."], "members": [{"member": "Si(OSiH₃)₃–OSiH₃", "ωB97M-V": 89.0, "PBE0-D3(BJ)": 87.2, "r²SCAN-D4": 79.2, "LC-ωPBE-D3(BJ)": 86.8, "ωB97M-V in C-PCM": 97.5}, {"member": "SiH(OSiH₃)₂–OSiH₃", "ωB97M-V": 86.0, "PBE0-D3(BJ)": 80.3, "r²SCAN-D4": 72.0, "LC-ωPBE-D3(BJ)": 85.5, "ωB97M-V in C-PCM": 93.9}, {"member": "SiH₂(OSiH₃)–OSiH₃", "ωB97M-V": 76.1, "PBE0-D3(BJ)": 69.0, "r²SCAN-D4": 62.3, "LC-ωPBE-D3(BJ)": 73.3, "CCSD(T)": 86.8, "ωB97M-V in C-PCM": 83.5}, {"member": "SiH₃–OSiH₃", "ωB97M-V": 88.2, "PBE0-D3(BJ)": 79.4, "r²SCAN-D4": 73.2, "LC-ωPBE-D3(BJ)": 84.4, "CCSD(T)": 101.7, "ωB97M-V in C-PCM": 96.4}], "agreement": {"margin": 4.0, "all methods": {"on_each_member's_sign": {"agree": 4, "disagree": 0}, "on_each_pair's_order": {"agree": 3, "disagree": 0, "too_close_to_tell": 3}}, "PBE0-D3(BJ) against ωB97M-V": {"on_each_member's_sign": {"agree": 4, "disagree": 0}, "on_each_pair's_order": {"agree": 3, "disagree": 0, "too_close_to_tell": 3}, "mean_difference": -5.85, "mean_absolute_difference_as_percent_of_the_mean_size": 6.9, "mean_absolute_difference_in_changes_between_members_as_percent_of_their_mean_size": 54.8}, "r²SCAN-D4 against ωB97M-V": {"on_each_member's_sign": {"agree": 4, "disagree": 0}, "on_each_pair's_order": {"agree": 3, "disagree": 0, "too_close_to_tell": 3}, "mean_difference": -13.1, "mean_absolute_difference_as_percent_of_the_mean_size": 15.5, "mean_absolute_difference_in_changes_between_members_as_percent_of_their_mean_size": 38.6}, "LC-ωPBE-D3(BJ) against ωB97M-V": {"on_each_member's_sign": {"agree": 4, "disagree": 0}, "on_each_pair's_order": {"agree": 3, "disagree": 0, "too_close_to_tell": 3}, "mean_difference": -2.32, "mean_absolute_difference_as_percent_of_the_mean_size": 2.7, "mean_absolute_difference_in_changes_between_members_as_percent_of_their_mean_size": 25.7}, "ωB97M-V in C-PCM against ωB97M-V": {"on_each_member's_sign": {"agree": 4, "disagree": 0}, "on_each_pair's_order": {"agree": 3, "disagree": 0, "too_close_to_tell": 3}, "mean_difference": 8.0, "mean_absolute_difference_as_percent_of_the_mean_size": 9.4, "mean_absolute_difference_in_changes_between_members_as_percent_of_their_mean_size": 8.8}, "CCSD(T) against ωB97M-V": {"on_each_member's_sign": {"agree": 2, "disagree": 0}, "on_each_pair's_order": {"agree": 1, "disagree": 0}, "mean_difference": 12.1, "mean_absolute_difference_as_percent_of_the_mean_size": 14.7, "mean_absolute_difference_in_changes_between_members_as_percent_of_their_mean_size": 23.1}}}, {"quantity": "the free energy of the whole reaction with the neutral reagent, between separate molecules with no explicit water at 25 °C, in kJ/mol", "methods_and_checks": ["Each cluster is a free molecule, whose name gives the bond that breaks after a dash, or as atoms 1 and 2 of its SMILES, and one step's rate isn't a film's etch rate. The functionals' values are def2-TZVPD single points by PySCF 2.15.1, in SMD water unless another continuum is named, on B3LYP-D4's structures, which a learned potential proposed, and with B3LYP-D4's vibrations. Any CCSD(T) is Psi4 1.11's DLPNO, with MP2's correction to the basis limit and ωB97M-V's solvation. The separate reactants are the cluster alone, and the etchant with its waters, each at 1 mol/L but for water, which is pure.", "Against eight measured equilibria, ωB97M-V's net reactions are 28 kJ/mol (109%) too favourable for the four in which HF replaces a borate's OH, and 6 (47%) off on average for the rest."], "members": [{"member": "Si(OSiH₃)₃–OSiH₃", "ωB97M-V": 7.6, "PBE0-D3(BJ)": 8.5, "r²SCAN-D4": 7.2, "LC-ωPBE-D3(BJ)": 10.4, "CCSD(T)": 9.8, "ωB97M-V in C-PCM": 8.5}, {"member": "SiH(OSiH₃)₂–OSiH₃", "ωB97M-V": 6.8, "PBE0-D3(BJ)": 8.2, "r²SCAN-D4": 5.9, "LC-ωPBE-D3(BJ)": 9.9, "CCSD(T)": 9.2, "ωB97M-V in C-PCM": 6.9}, {"member": "SiH₂(OSiH₃)–OSiH₃", "ωB97M-V": 3.7, "PBE0-D3(BJ)": 4.7, "r²SCAN-D4": 2.9, "LC-ωPBE-D3(BJ)": 6.5, "CCSD(T)": 6.2, "ωB97M-V in C-PCM": 3.8}, {"member": "SiH₃–OSiH₃", "ωB97M-V": 6.2, "PBE0-D3(BJ)": 6.6, "r²SCAN-D4": 5.5, "LC-ωPBE-D3(BJ)": 7.9, "CCSD(T)": 8.7, "ωB97M-V in C-PCM": 7.0}], "agreement": {"margin": 4.0, "all methods": {"on_each_member's_sign": {"agree": 3, "disagree": 0, "too_close_to_tell": 1}, "on_each_pair's_order": {"agree": 0, "disagree": 0, "too_close_to_tell": 6}}, "PBE0-D3(BJ) against ωB97M-V": {"on_each_member's_sign": {"agree": 3, "disagree": 0, "too_close_to_tell": 1}, "on_each_pair's_order": {"agree": 0, "disagree": 0, "too_close_to_tell": 6}, "mean_difference": 0.925, "mean_absolute_difference_as_percent_of_the_mean_size": 15.2, "mean_absolute_difference_in_changes_between_members_as_percent_of_their_mean_size": null}, "r²SCAN-D4 against ωB97M-V": {"on_each_member's_sign": {"agree": 3, "disagree": 0, "too_close_to_tell": 1}, "on_each_pair's_order": {"agree": 0, "disagree": 0, "too_close_to_tell": 6}, "mean_difference": -0.7, "mean_absolute_difference_as_percent_of_the_mean_size": 11.5, "mean_absolute_difference_in_changes_between_members_as_percent_of_their_mean_size": null}, "LC-ωPBE-D3(BJ) against ωB97M-V": {"on_each_member's_sign": {"agree": 3, "disagree": 0, "too_close_to_tell": 1}, "on_each_pair's_order": {"agree": 0, "disagree": 0, "too_close_to_tell": 6}, "mean_difference": 2.6, "mean_absolute_difference_as_percent_of_the_mean_size": 42.8, "mean_absolute_difference_in_changes_between_members_as_percent_of_their_mean_size": null}, "CCSD(T) against ωB97M-V": {"on_each_member's_sign": {"agree": 3, "disagree": 0, "too_close_to_tell": 1}, "on_each_pair's_order": {"agree": 0, "disagree": 0, "too_close_to_tell": 6}, "mean_difference": 2.4, "mean_absolute_difference_as_percent_of_the_mean_size": 39.5, "mean_absolute_difference_in_changes_between_members_as_percent_of_their_mean_size": null}, "ωB97M-V in C-PCM against ωB97M-V": {"on_each_member's_sign": {"agree": 3, "disagree": 0, "too_close_to_tell": 1}, "on_each_pair's_order": {"agree": 0, "disagree": 0, "too_close_to_tell": 6}, "mean_difference": 0.475, "mean_absolute_difference_as_percent_of_the_mean_size": 7.8, "mean_absolute_difference_in_changes_between_members_as_percent_of_their_mean_size": null}}}]}